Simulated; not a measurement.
{"formula": "Mn4Ni15Ge", "space_group": "P4/mmm", "property": "relaxed structure and formation energy", "method": {"name": "r²SCAN", "program": "dft", "known_error": "On magnetic metals in our tests, it missed measured formation enthalpies by 0.08 eV per atom and volumes by 2% on average. Its competing phases and elements may have used any of our builds. Put on one zero, their energies agreed within 0.13 meV per atom in nine of ten, but about one magnetic run in fifty ended in another state."}, "notes": ["A learned potential took the relaxation's first steps, and DFT finished it. No distortion of lower symmetry was looked for, except any that an order of spins or orbitals brings, so the crystal may be unstable against one.", "The hull is built from a list of measured and predicted phases of these elements, in the same method. Most of those were relaxed by a learned potential and then loosely by DFT, which in a few left the potential's cell as it was.", "In our tests the cohesive energies of 22 transition metals missed by 0.4 eV per atom on average, and a compound carries its elements' errors in proportion.", "The states at the Fermi level are averaged over about 0.1 eV.", "A label such as Mn1 counts that element's sites, in the structure's order.", "The formation energy is relative to antiferromagnetic δ-Mn (lower in r²SCAN than its usual form), ferromagnetic fcc Ni and diamond Ge.", "Our list of phases has no other structure of this formula, so none was compared.", "r²SCAN can give a metal moments that are too large, or that the real one lacks, and can choose the wrong order."], "structure": {"cell": {"a": 3.55, "c": 17.702}, "sites": [["Mn", "2g", 0, 0, 0.1999], ["Mn", "2g", 0, 0, 0.3998], ["Ni", "1c", 0.5, 0.5, 0], ["Ni", "2e", 0, 0.5, 0.5], ["Ni", "2h", 0.5, 0.5, 0.1984], ["Ni", "2h", 0.5, 0.5, 0.3997], ["Ni", "4i", 0, 0.5, 0.0987], ["Ni", "4i", 0, 0.5, 0.2995], ["Ge", "1a", 0, 0, 0]], "relaxed_in": "r²SCAN", "before_relaxation": {"source": "a calculated one from the Alexandria database", "space_group": "P4/mmm", "cell": {"a": 3.57, "c": 17.813}, "sites": [["Mn", "2g", 0, 0, 0.2003], ["Mn", "2g", 0, 0, 0.3999], ["Ni", "1c", 0.5, 0.5, 0], ["Ni", "2e", 0, 0.5, 0.5], ["Ni", "2h", 0.5, 0.5, 0.1993], ["Ni", "2h", 0.5, 0.5, 0.4001], ["Ni", "4i", 0, 0.5, 0.0999], ["Ni", "4i", 0, 0.5, 0.2999], ["Ge", "1a", 0, 0, 0]]}}, "values": {"formation_energy_eV_per_atom": -0.208, "energy_above_hull_meV_per_atom": 3, "cohesive_energy_eV_per_atom": 4.54, "band_gap_eV": 0.0, "states_at_fermi_level_per_eV_per_atom": 0.46, "unenhanced_sommerfeld_coefficient_mJ_per_K2_per_mol_of_atoms": 1.09, "density_g_per_cm3": 8.73, "volume_Å3_per_atom": 11.16, "magnetic_order": "ferromagnetic", "kind_of_order_is_decided_in_this_method": true, "net_moment_μB_per_formula_unit": 23.09, "dimensions_of_bonding": 3, "is_polar": false, "nearest_neighbours_Å": {"Ni–Ge": 2.49, "Ni–Ni": 2.49, "Mn–Ni": 2.5}, "neighbours": {"Mn1 and Mn2": "12 Ni at 2.50 to 2.52 Å [cuboctahedron]", "Ni1": "8 Ni at 2.49 Å and 4 Ge at 2.51 Å [cuboctahedron]", "Ni2, Ni3, Ni4 and Ni6": "4 Mn at 2.50 to 2.51 Å and 8 Ni at 2.50 to 2.52 Å [cuboctahedron]", "Ni5": "8 Ni (2 at 2.49, 2 at 2.50 and 4 at 2.51 Å), 2 Ge at 2.49 Å and 2 Mn at 2.52 Å [cuboctahedron]", "Ge": "12 Ni (8 at 2.49 and 4 at 2.51 Å) [cuboctahedron]"}, "shortest_distances_of_other_pairs_Å": {"Mn–Ge": 3.54, "Mn–Mn": 3.54, "Ge–Ge": 3.55}, "lowest_mixture_of_other_formulas": [{"formula": "MnNi3", "space_group": "Pm-3m", "share_of_atoms": 0.8, "formation_energy_eV_per_atom": -0.203, "structure_is_from": "the Materials Project"}, {"formula": "Ni3Ge", "space_group": "Pm-3m", "share_of_atoms": 0.2, "formation_energy_eV_per_atom": -0.244, "structure_is_from": "the Materials Project"}], "energy_above_that_mixture_meV_per_atom": 3}, "notes_on_the_results": {"notes": ["The relaxed crystal is itself among the listed phases, one from Alexandria."]}, "run_times": {"relaxation_and_ground_state": ["The learned potential PET-OMat, first guess at the structure, which DFT may not use (20 atoms): 10 s on 4 vCPUs (Intel Xeon).", "r²SCAN single point (20 atoms, 50 k-points, spin-polarised): 39 s on 4 vCPUs (Intel Xeon).", "r²SCAN single point, 29 runs (spin-polarised): from 10 s (20 atoms, 256 k-points, light settings) to 7.7 min (40 atoms, 484 k-points) on 16 vCPUs, summing to 43 min.", "r²SCAN relaxation, 3 runs (spin-polarised): from 48 s (20 atoms, 256 k-points, 5 steps) to 2.8 min (40 atoms, 484 k-points, 7 steps) on 16 vCPUs, summing to 5.1 min.", "r²SCAN single point with band energies (20 atoms, 968 k-points, bands at 130 k-points, spin-polarised): 53 s on 16 vCPUs (AMD EPYC).", "Together these used 13 vCPU-hours."]}}